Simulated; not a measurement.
{"property": "capture of carriers at a defect's level", "host": "zinc-blende GaAs", "formula": "GaAs", "space_group": "F-43m", "defect": "Mg on a site of Ga next to O on a site of As", "symbol": "Mg_Ga–O_As", "level": "(-1/-2)", "series": ["Capture at the levels of Mg_Ga–O_As in zinc-blende GaAs", "Capture at the (-1/-2) level of Mg_Ga in zinc-blende GaAs, alone and with a neighbouring defect", "Capture at the (-1/-2) level of O_As in zinc-blende GaAs, alone and with a neighbouring defect"], "method": "Every value is calculated by DFT, and not measured, in our plane-wave PAW DFT code. Each is under its method's name: the screened hybrid HSE06; DD-r²SCAN, which is r²SCAN with a share of 1/ε∞ = 0.086 of unscreened exact exchange; the middle-range hybrid HISS; or plain r²SCAN, whose gap is too narrow. The cell has 216 sites, on r²SCAN's lattice, with one mean-value k-point and smooth cutoffs centred on 510 eV (HSE06 and HISS) and 540 eV (DD-r²SCAN and r²SCAN). The defect's runs and the band edges take large frozen cores for As. Each charge's start came from a search of many sites, shapes and spins in r²SCAN and HSE06, on an earlier build. HSE06 relaxed those starts. To find two states that a downhill path joins, one charge's structure is then given the other charge and relaxed. Each method relaxed both states at those spins, and followed each along the line through the minima, with closed shells kept unpolarised. Lower electronic states were searched for at both minima's structures, and not at the other points. The points take a looser SCF tolerance than the default, which moved a test's energy by under 0.2 meV. Where the carrier leaves its orbital on the defect, the difference of the two curves is extended as a straight line. Levels have Kumagai and Oba's correction (Phys. Rev. B 89, 195205), and count from that method's own band edges. The ions beyond the cell are added, as a second vibration that a point charge displaces, to the relaxation energies, Huang–Rhys factors, light, barriers and cross-sections. Cross-sections follow Alkauskas, Yan and Van de Walle (Phys. Rev. B 90, 075202), on each method's anharmonic curves. All take HSE06's electron–phonon coupling with the bands within 26 meV of the edge, uncorrected for the cell's charge, and a point charge's Sommerfeld factor at HSE06's harmonic mean mass. That analysis is by our own code. There is no spin–orbit coupling, dispersion term, vibrational entropy or narrowing of the gap by vibrations.", "lab_check": {"result": "This kind missed most of the marks that were set before it was compared with measurements. Only its levels passed. The figures are HSE06's, mostly for Si, Ge and GaN, and no gate oxide or silicon nitride was checked.", "levels": "Passed in HSE06 and DD-r²SCAN, and missed in the other two. 55 of 57 were found, and missed by 0.13 eV on average (10% of the gap), and by up to 0.67. DD-r²SCAN's missed by 0.13, HISS's by 0.18 and r²SCAN's by 0.28. Differences within a host missed by 0.14 eV, which is 90% of their mean size, though those over 0.2 eV had the right sign in 93% of pairs. The only three in oxides (Ga₂O₃ and ZnO) were all about 0.4 eV too shallow (34 to 71% of their depth). HSE06's gaps of GaN and AlN are 8% too narrow, and the other hybrids' 5 to 16% too wide. Oxides' gaps may be further off.", "relaxation_energies": "Missed. 20 were too large by 0.17 eV on average (53% of the measured mean), as an offset and not a factor, and the other hybrids' were larger still. In GaN about 0.07 eV of that comes from how the measured ones are defined. Changes within a host were good to 28%, and those over 0.1 eV had the right sign in 96% of pairs. Ten phonon energies were 37% too low, largely as they leave out the ions beyond the cell.", "light": "Missed. All 16 energies were too low, by 0.45 eV on average (17%; DD-r²SCAN's missed by 12% and HISS's by 11%) and by up to 1.3 in ZnO, though changes over 0.2 eV within a host all had the right sign. Ten widths in GaN were within 11% on average, but their order was unreliable.", "cross_sections": "Missed badly. 30 of 44 got a value. The 16 that release under three times their relaxation energy were off by a median factor of 10, and by up to 10⁵. The other 14 were off by a median factor of about 6,000, and by up to 10¹⁰ or more, nearly all too low, as were all 7 at attractive centres.", "barriers": "Missed. The cross-sections' own had a value for only 11, which missed by 0.02 eV on average, or as much as their size. Of the 16 classical barriers on the curves, 8 were under 0.1 eV, and the rest were 0.12 to 2.3 eV. So a high barrier or a small cross-section here doesn't show that the real capture is slow."}, "known_error": "A random sample, of 69 levels of 25 defects, was repeated in HSE06 in a cell about twice as large, at one k-point. In gaps over 2 eV the levels moved by 0.3% of the gap on average, the relaxation energies by 1.5% of their mean and the barriers by 5% of theirs. In narrower gaps those were 1.3%, 7% and 27%, the last mostly in a few cases. Cross-sections typically moved under twofold, but at worst by over 10⁵ (in Ge). By the later, fuller set of those repeats, about one in nine distances between the minima, and one in seven Huang–Rhys factors, moved by 10% or more. Searching 26 crossings in all coordinates changed their barriers by about 20% of their mean, and lowered 5 by over 0.1 eV. In a small cell, VASP's HSE06 repeated 172 sums of the two relaxation energies to 0.3% of their mean in the wider gaps, and to 0.5% in the narrower. In one more it ended in another electronic state, and was 55% higher. A barrier that rests on an extended curve is rough. Searching 61 defects again, with three times the random moves, found a lower state at 7 of their 183 stable charges (4%).", "definitions": "Q is the mass-weighted distance along the straight line from the higher charge's minimum (x = 0) to the lower's (x = 1). A charge's relaxation energy is its energy at the other's structure above its own minimum. Its phonon energy is from the cell's curvature along Q about that minimum, and its Huang–Rhys factor counts the phonons in its relaxation. A barrier on the curves is the least classical energy at which the two states meet, with the carrier at its band's edge. Tunnelling or a crossing off the line can make a real activation energy far lower, and a repulsive centre's field adds to it. Marcus's is (released − λ)²/4λ, for the mean relaxation energy λ, where the two are within twofold. A capture is inverted if it releases more than the final charge's relaxation energy. Light's energies are vertical ones, between the level and that band's edge. They're given where they lie in the gap and both charges keep the carrier on the defect, and don't show that it glows. A width is at half height, for a Gaussian. It takes one vibration along the line for all those in the cell, and so is narrower than they would give wherever soft and stiff ones both take part. A cross-section is for direct capture by many phonons alone, into one final structure, and is the coefficient over √(3kT/m), with the density-of-states mass. It leaves out capture through excited or hydrogen-like states, other vibrations, Auger capture and light, so a real one can be far larger. The carrier is taken to be in its band, though many oxides trap holes by themselves. A host's atom between the sites, with an empty site beside it, has sometimes just swung aside by about 1 Å, with its bonds whole. A small v is a vacancy.", "notes_with_values_in_HSE06_unless_they_name_another_method": ["Some of these results are doubtful; see the notes after them."], "band_gap_eV": {"HSE06": 1.35, "DD-r²SCAN": 1.35, "HISS": 1.72, "r²SCAN": 0.96}, "level_above_valence_band_eV": {"HSE06": 1.25, "DD-r²SCAN": 1.27, "HISS": 1.51, "r²SCAN": 1.03}, "distance_between_the_minima_u½Å": {"HSE06": 4.48, "DD-r²SCAN": 4.46, "HISS": 4.51, "r²SCAN": 4.43}, "longest_move_of_an_atom_Å": {"HSE06": 0.38, "DD-r²SCAN": 0.38, "HISS": 0.4, "r²SCAN": 0.38}, "part_of_each_relaxation_energy_from_ions_beyond_the_cell_eV": 0.01, "states": [{"charge": -1, "net_spin_μB": 1, "structure_in_HSE06": "One O lies 0.67 Å from a 4-fold site of As, with 2 Ga at 1.93 Å and 1 Mg at 2.00 Å. One Mg lies 0.64 Å from a 4-fold site of Ga, with 1 O at 2.00 Å, 3 As at 2.63 to 2.65 Å and 2 Ga at 3.31 Å. Those two atoms are 2.00 Å apart.", "relaxation_energy_eV": {"HSE06": 0.53, "DD-r²SCAN": 0.52, "HISS": 0.6, "r²SCAN": 0.47}, "phonon_energy_meV": {"HSE06": 14, "DD-r²SCAN": 14, "HISS": 15, "r²SCAN": 13}, "Huang_Rhys_factor": {"HSE06": 37.0, "DD-r²SCAN": 37.0, "HISS": 40.0, "r²SCAN": 35.0}}, {"charge": -2, "net_spin_μB": 0, "structure_in_HSE06": "One O lies 0.96 Å from a 4-fold site of As, with 2 Ga at 1.90 Å and 1 Mg at 2.00 Å. One Mg lies 0.84 Å from a 4-fold site of Ga, with 1 O at 2.00 Å, 3 As at 2.69 to 2.74 Å and 3 Ga at 2.87 to 3.26 Å. Those two atoms are 2.00 Å apart.", "relaxation_energy_eV": {"HSE06": 0.43, "DD-r²SCAN": 0.42, "HISS": 0.49, "r²SCAN": 0.36}, "phonon_energy_meV": {"HSE06": 17, "DD-r²SCAN": 17, "HISS": 18, "r²SCAN": 16}, "Huang_Rhys_factor": {"HSE06": 25.0, "DD-r²SCAN": 24.0, "HISS": 27.0, "r²SCAN": 22.0}}], "electron_capture": {"reaction": "Mg_Ga–O_As(-1) + e⁻ → Mg_Ga–O_As(-2)", "centre": "repulsive", "energy_released_eV": {"HSE06": 0.1, "DD-r²SCAN": 0.08, "HISS": 0.21, "r²SCAN": -0.07}, "barrier_on_the_curves_eV": {"HSE06": 0.08, "DD-r²SCAN": 0.09, "HISS": 0.06, "r²SCAN": 0.16}, "Marcus's_barrier_eV": {"HSE06": 0.07, "DD-r²SCAN": 0.08, "HISS": 0.05, "r²SCAN": 0.14}, "absorbed_light_that_frees_the_carrier_eV": {"HSE06": 0.63, "DD-r²SCAN": 0.6, "HISS": 0.81, "r²SCAN": 0.4}, "direct_multiphonon_cross_section_at_300_K_cm²": {"HSE06": 5.7e-16, "DD-r²SCAN": 4e-16, "HISS": 2.3e-15, "r²SCAN": 1.5e-17}, "its_range_among_the_hybrids_in_decades": 0.8, "in_HSE06": {"coupling_eV_per_u½Å": 0.055, "coupling_taken_at": "Mg_Ga–O_As(-2)", "Sommerfeld_factor_at_300_K": 0.24, "coefficient_at_300_K_cm³_per_s": 2.7e-08, "cross_section_cm²": {"150 K": 3.4e-17, "450 K": 1.4e-15}, "its_activation_energy_near_300_K_eV": 0.07}}, "hole_capture": {"reaction": "Mg_Ga–O_As(-2) + h⁺ → Mg_Ga–O_As(-1)", "centre": "attractive", "energy_released_eV": {"HSE06": 1.25, "DD-r²SCAN": 1.27, "HISS": 1.51, "r²SCAN": 1.03}, "barrier_rests_on_an_extended_curve_in": "HSE06, DD-r²SCAN, HISS and r²SCAN", "barrier_on_the_curves_eV": {"HSE06": 0.4, "DD-r²SCAN": 0.44, "HISS": 0.55, "r²SCAN": 0.27}, "Marcus's_barrier_eV": {"HSE06": 0.31, "DD-r²SCAN": 0.34, "HISS": 0.43, "r²SCAN": 0.23}, "emitted_light_eV": {"HSE06": 0.72, "DD-r²SCAN": 0.75, "HISS": 0.91, "r²SCAN": 0.56}, "its_width_at_0_K_eV": {"HSE06": 0.21, "DD-r²SCAN": 0.21, "HISS": 0.23, "r²SCAN": 0.19}, "doubts_on_the_cross_section": "An attractive centre often captures much faster through its hydrogen-like states.", "direct_multiphonon_cross_section_at_300_K_cm²": {"HSE06": 3.1e-18, "DD-r²SCAN": 1.2e-18, "HISS": 6.3e-20, "r²SCAN": 1e-16}, "its_range_among_the_hybrids_in_decades": 1.7, "in_HSE06": {"coupling_eV_per_u½Å": 0.04, "coupling_taken_at": "Mg_Ga–O_As(-2)", "Sommerfeld_factor_at_300_K": 8.7, "coefficient_at_300_K_cm³_per_s": 4.8e-11, "cross_section_cm²": {"150 K": 2.3e-20, "450 K": 4.6e-17}, "its_activation_energy_near_300_K_eV": 0.18}}, "agreement_between_methods": {"the_level_lies": {"in the gap's upper half": "HSE06, DD-r²SCAN and HISS", "outside the gap": "r²SCAN"}, "the_lower_barrier_on_the_curves_is": {"the electron's": "HSE06, DD-r²SCAN, HISS and r²SCAN"}, "the_electron's_capture_is": {"not inverted": "HSE06, DD-r²SCAN, HISS and r²SCAN"}, "the_hole's_capture_is": {"inverted": "HSE06, DD-r²SCAN, HISS and r²SCAN"}, "range_of_λ_among_the_hybrids_as_percent_of_its_mean": 15}, "atoms_in_HSE06": {"orbital_that_takes_the_carrier": "By Löwdin's projections at x = 0.5 and one k-point, which can make like atoms differ, it has 43% on Ga3 (mostly p), 5% on As6 (mostly p), 5% on As5 (mostly p) and 5% on O1 (mostly p), and 14% on the half of the atoms that is furthest from the defect.", "bonds_and_near_distances_that_change_most_Å_from_-1_to_-2": ["Ga3–Mg1 3.464 → 2.865", "Ga3–As4 2.485 → 2.621", "As1–Mg1 2.634 → 2.743", "Ga3–As5 2.461 → 2.523", "Ga3–As6 2.461 → 2.523", "As2–Mg1 2.649 → 2.692"], "columns": "atom | place at x = 0, in Å from the defect's middle | move to x = 1, in Å | moments at x = 0 and 1, in μB | Bader charges likewise", "nearest_atoms": ["O1 | -0.42 0.80 -0.42 | 0.11 0.25 0.11 | 0.06 0.00 | -1.44 -1.44", "Mg1 | 0.42 -0.80 0.42 | -0.16 0.03 -0.16 | 0.05 0.00 | 1.63 1.62", "Ga1 | -1.81 1.64 0.62 | 0.00 0.08 0.02 | 0.02 0.00 | 1.10 1.11", "Ga2 | 0.62 1.64 -1.81 | 0.02 0.08 0.00 | 0.02 0.00 | 1.10 1.11", "As1 | 2.15 0.21 2.15 | -0.06 -0.04 -0.06 | 0.00 0.00 | -1.00 -0.93", "As2 | -0.64 -2.55 2.10 | 0.01 0.00 -0.03 | 0.01 0.00 | -1.02 -0.98", "As3 | 2.10 -2.55 -0.64 | -0.03 0.00 0.01 | 0.01 0.00 | -1.02 -0.98", "Ga3 | -2.00 -1.25 -2.00 | 0.27 0.06 0.27 | 0.37 0.00 | 0.56 0.26", "As4 | -3.45 0.17 -3.45 | 0.09 -0.08 0.09 | 0.05 0.00 | -0.82 -0.80", "As5 | -3.49 -2.67 -0.64 | 0.00 -0.01 -0.05 | 0.07 0.00 | -0.81 -0.82", "As6 | -0.64 -2.67 -3.49 | -0.05 -0.01 0.00 | 0.07 0.00 | -0.81 -0.82"]}, "curves_in_HSE06": {"columns": "x | Q in u½Å | the cell's energy in eV above its own minimum, of Mg_Ga–O_As(-1) | of Mg_Ga–O_As(-2). Brackets mark a point that the curve leaves out, as one charge's electrons are changing their state there or before it, and a dash one that wasn't obtained.", "points": ["-2.56 | -11.48 | 2.606 | –", "-1.95 | -8.74 | 1.465 | –", "-1.19 | -5.33 | 0.560 | (1.247)", "-0.54 | -2.42 | 0.127 | (0.761)", "0.00 | 0.00 | 0.000 | 0.415", "0.25 | 1.12 | 0.030 | 0.265", "0.50 | 2.24 | 0.122 | 0.133", "0.75 | 3.36 | 0.281 | 0.038", "1.00 | 4.48 | 0.513 | 0.000", "1.50 | 6.71 | (1.176) | 0.215", "1.80 | 8.06 | – | 0.652", "2.10 | 9.41 | – | 1.461", "2.37 | 10.63 | – | 2.672"]}, "host_crystal": {"primitive_cell_Å": ["2.8340 -2.8341 0.0000", "-2.8340 0.0000 -2.8340", "2.8340 2.8341 0.0000"], "supercell_matrix": [[3, 6, 3], [3, 0, 3], [3, 0, -3]], "nearest_image_Å": 17, "means_over_directions_in_r²SCAN": {"optical_permittivity": 11.67, "static_permittivity": 13.6, "mean_longitudinal_optical_phonon_meV": 36}, "masses_of_one_band_and_valley_in_HSE06": {"electron": {"density_of_states": 0.061, "harmonic_mean": 0.061}, "hole": {"density_of_states": 0.58, "harmonic_mean": 0.13}}}, "notes_on_the_results": {"notes_with_values_in_HSE06_unless_they_name_another_method": ["In r²SCAN the level lies outside the gap, so one of the two charges would give up its carrier to a band.", "In this host bonds that should be equal can come out slightly unequal. "]}, "run_times": ["HSE06 relaxation and search for lower electronic states in our DFT code, 3 runs (216 atoms): 49 to 90 s each on one H100.", "HSE06 in our DFT code: both charges' relaxations, the points of both curves, and the searches for lower electronic states (216 atoms): 510 s on one H100.", "HSE06 relaxation of the perfect supercell, and band edges in the primitive cell, in our DFT code (216 atoms): 16 s on one H100.", "HSE06 electron–phonon couplings with the band edges in our DFT code (216 atoms): 523 s on one H100.", "DD-r²SCAN in our DFT code: both charges' relaxations, the points of both curves, and the searches for lower electronic states (216 atoms): 500 s on one H100.", "DD-r²SCAN relaxation of the perfect supercell, and band edges in the primitive cell, in our DFT code (216 atoms): 33 s on one H100.", "HISS in our DFT code: both charges' relaxations, the points of both curves, and the searches for lower electronic states (216 atoms): 566 s on one H100.", "HISS relaxation of the perfect supercell, and band edges in the primitive cell, in our DFT code (216 atoms): 32 s on one H100.", "r²SCAN in our DFT code: both charges' relaxations, the points of both curves, and the searches for lower electronic states (216 atoms): 3,326 s on 32 vCPUs (Intel Xeon 6975P-C).", "r²SCAN relaxation of the perfect supercell, and band edges in the primitive cell, in our DFT code (216 atoms): 182 s on 32 vCPUs (Intel Xeon)."]}